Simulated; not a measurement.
{"formula": "KCuF3", "space_group": "I4/mcm", "property": "the optical frequencies, with the atoms that move in each", "method": {"name": "lattice dynamics at Γ, starting from the crystal as relaxed in HSE06+D3", "program": "our DFT code", "as_run": ["Our DFT code calculated the vibrations at Γ by perturbation theory in HSE06+D3, for the relaxed crystal, in its magnetic order. The force constants come from a coarser k-mesh than usual, on which soft polar vibrations come out too soft."], "in_general": "The harmonic frequencies at the zone centre of the primitive cell are calculated in the ground state's own method and magnetic order, for a metal or an insulator. They leave out the longitudinal shift, anharmonicity and the rest of the zone, so they can't show that a crystal is stable. Against 15 or more crystals' measurements, r²SCAN's and HSE06's highest frequency was typically 2 or 3% off, more if soft. Our DFT code gives the force constants, or VASP the forces on displaced atoms, from which our own scripts take them. The scripts impose the crystal's symmetry and the acoustic sum rule, and find the modes."}, "notes": ["Our DFT code calculated the vibrations at Γ by perturbation theory in HSE06+D3, for the relaxed crystal, in its magnetic order. The force constants come from a coarser k-mesh than usual, on which soft polar vibrations come out too soft."], "caution": "Some of these results are doubtful; see the notes after them.", "structure": {"cell": {"a": 5.835, "c": 7.798}, "sites": [["K", "4a", 0, 0, 0.25], ["Cu", "4d", 0, 0.5, 0], ["F", "4b", 0, 0.5, 0.25], ["F", "8h", 0.2275, 0.7275, 0]], "relaxed_in": "HSE06+D3", "starting_structure": "a measured one from the Crystallography Open Database"}, "values": {"lowest_optical_vibration_at_Γ_in_cm⁻¹": null, "highest_vibration_at_Γ_without_the_longitudinal_shift_in_cm⁻¹": null}, "notes_on_the_results": {"notes": ["This tool's values are printed only as calculated, and are too unsure to count as results. It has a soft vibration that may be polar, which may need a finer k-mesh than is used for a cell of this size.", "Optical vibrations at Γ in cm⁻¹, each with the element that has the largest share of its kinetic energy: 18 (×2, 99% F), 58 (100% F), 124 (×2, 72% K), 126 (×2, 99% K), 127 (75% K), 137 (100% K), 156 (×2, 72% F), 180 (92% F), 192 (×2, 59% Cu), 217 (100% F), 234 (69% F), 240 (×2, 64% F), 255 (×2, 100% F), 274 (100% F), 295 (92% Cu), 387 (100% F), 492 (85% F), 501 (×2, 70% F), 561 (100% F). In a polar crystal these are the transverse frequencies.", "The lowest frequency is too near zero to tell whether the crystal would distort, since for such a vibration a real one under 20 cm⁻¹ can't be told from an imaginary one.", "Each element's frequency in cm⁻¹, if one of its atoms moved in every primitive cell, all in step, with the other atoms held, as a root mean square over sites and directions: K 120, Cu 255 and F 288. The root mean square of all the frequencies at Γ, with the three acoustic ones as zero, is 257 cm⁻¹."]}, "run_times": {"this_calculation": ["Our DFT code, HSE06+D3 DFPT Γ-point phonons with their ground state (20 atoms, 3×3×3 k-mesh, spin-polarised): 33 min on 32 vCPUs (Intel Xeon)."]}}